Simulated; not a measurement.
{"formula": "Hf2Rh3Pd3", "space_group": "Pmmm", "property": "plasma frequency and Fermi velocity", "method": {"name": "r²SCAN", "program": "The DFT code and BoltzTraP2 26.3.1", "known_error": "In our tests on 28 metals, its plasma frequencies missed the measured ones by 13% in the median and were mostly too high, most of all in the magnets Fe and FeSn, at 1.7 and 2.6 times the measured."}, "notes": ["BoltzTraP2 interpolated the bands from 720 irreducible k-points. The sums over the Fermi surface are at 300 K, without spin–orbit coupling. The plasma frequency is Drude's, unscreened. All electrons are taken to have one mean free path λ, which isn't calculated. Correlations that make electrons heavier are left out.", "These are the figures of the magnetic order that is given, and can change much with that order.", "The remaining notes are on the crystal's structure and ground state.", "The magnetic orders were compared without spin–orbit coupling, which is strong on Rh, and can change which is lowest."], "caution": "The crystal's structure or ground state is in some doubt; see the notes after the results.", "structure": {"cell": {"a": 3.948, "b": 4.009, "c": 7.779}, "sites": [["Hf", "2q", 0, 0, 0.2457], ["Rh", "1b", 0.5, 0, 0], ["Rh", "1d", 0.5, 0, 0.5], ["Rh", "1e", 0, 0.5, 0], ["Pd", "1g", 0, 0.5, 0.5], ["Pd", "2t", 0.5, 0.5, 0.2494]], "relaxed_in": "r²SCAN", "starting_structure": "a calculated one from the Alexandria database"}, "values": {"plasma_frequency_eV": 4.55, "rms_fermi_velocity_1e5_m_per_s": 4.04, "resistivity_times_mean_free_path_1e-16_ohm_m2": 10.8, "lowest_plasma_frequency_eV": 4.01, "highest_plasma_frequency_eV": 5.0, "resistivity_times_mean_free_path_along_best_axis_1e-16_ohm_m2": 8.7, "resistivity_times_mean_free_path_along_worst_axis_1e-16_ohm_m2": 14.6, "spin_polarisation_of_current_percent": -19}, "ground_state": {"method": "r²SCAN", "program": "dft", "energy_above_hull_meV_per_atom": 41, "magnetic_order": "ferromagnetic", "kind_of_order_is_decided_in_this_method": false}, "notes_on_the_results": {"notes": ["The plasma frequency is 5.00 eV along b, 4.57 along a and 4.01 along c, with a root mean square of 4.55.", "The resistivity times λ is 8.70 × 10⁻¹⁶ Ω m² along b, 10.7 along a and 14.6 along c, with a harmonic mean of 10.8.", "The mean plasma frequency is 2.89 eV for the majority spin and 3.51 eV for the minority spin, which add in squares. In these sums the two spins have 0.38 and 0.37 states per eV and atom, with root-mean-square velocities of 3.60 and 4.44 × 10⁵ m/s. With one relaxation time, the current's spin polarisation is 19%, in favour of the minority spin.", "The remaining notes are on the crystal's structure and ground state.", "The magnetic order is undecided, since the lowest states are too close to rank with confidence. DFT often gives a metal weak moments that the real one lacks, so this one's may not be real."]}, "run_times": {"this_property": ["r²SCAN single point with band energies, 6 runs (8 atoms, 672 k-points, spin-polarised): from 23 s (bands at 117 k-points) to 37 s (bands at 360 k-points) on 16 vCPUs (AMD EPYC), summing to 3.1 min.", "BoltzTraP2, band interpolation and Boltzmann transport, 3 runs (8 atoms, 15 bands): from 8 s (117 irreducible k-points) to 13 s (720 irreducible k-points) on 4 vCPUs (Intel Xeon), summing to 31 s.", "Together these used 52 vCPU-minutes."]}}